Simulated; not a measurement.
{"formula": "Hf3Ti3In2", "space_group": "Pmmm", "property": "relaxed structure and formation energy", "method": {"name": "r²SCAN", "program": "dft", "known_error": "On alloys and other crystals with few anions or none in our tests, it missed measured formation enthalpies by 0.05 eV per atom and volumes by 1.5% on average. Its competing phases and elements may have used any of our builds. Put on one zero, their energies agreed within 0.13 meV per atom in nine of ten, but about one magnetic run in fifty ended in another state."}, "notes": ["A learned potential took the relaxation's first steps, and DFT finished it. No distortion of lower symmetry was looked for, except any that an order of spins or orbitals brings, so the crystal may be unstable against one.", "The values with spin–orbit coupling rest on a further run, with no atom moved and the spins started along c. All the others leave it out.", "The hull is built from a list of measured and predicted phases of these elements, in the same method. Most of those were relaxed by a learned potential and then loosely by DFT, which in a few left the potential's cell as it was.", "In our tests the cohesive energies of 22 transition metals missed by 0.4 eV per atom on average, and a compound carries its elements' errors in proportion.", "The states at the Fermi level are averaged over about 0.1 eV.", "A label such as Hf1 counts that element's sites, in the structure's order.", "The formation energy is relative to hcp Hf, ω-Ti (lower in r²SCAN than its usual form) and tetragonal In.", "Our list of phases has no other structure of this formula, so none was compared."], "caution": "Some of these results are doubtful; see the notes after them.", "structure": {"cell": {"a": 4.32, "b": 4.357, "c": 8.493}, "sites": [["Hf", "1a", 0, 0, 0], ["Hf", "2r", 0, 0.5, 0.2601], ["Ti", "1c", 0, 0, 0.5], ["Ti", "1f", 0.5, 0.5, 0], ["Ti", "1h", 0.5, 0.5, 0.5], ["In", "2s", 0.5, 0, 0.2554]], "relaxed_in": "r²SCAN", "before_relaxation": {"source": "a calculated one from the Alexandria database", "space_group": "Pmmm", "cell": {"a": 4.308, "b": 4.315, "c": 8.557}, "sites": [["Hf", "1a", 0, 0, 0], ["Hf", "2r", 0, 0.5, 0.2566], ["Ti", "1c", 0, 0, 0.5], ["Ti", "1f", 0.5, 0.5, 0], ["Ti", "1h", 0.5, 0.5, 0.5], ["In", "2s", 0.5, 0, 0.2561]]}}, "values": {"formation_energy_eV_per_atom": -0.173, "energy_above_hull_meV_per_atom": 18, "cohesive_energy_eV_per_atom": 4.91, "band_gap_eV": 0.0, "states_at_fermi_level_per_eV_per_atom": 0.7, "unenhanced_sommerfeld_coefficient_mJ_per_K2_per_mol_of_atoms": 1.65, "density_g_per_cm3": 9.44, "volume_Å3_per_atom": 19.98, "magnetic_order": "ferrimagnetic", "kind_of_order_is_decided_in_this_method": true, "net_moment_μB_per_formula_unit": 0.73, "formation_energy_with_spin_orbit_eV_per_atom": -0.174, "band_gap_with_spin_orbit_eV": 0.0, "states_at_fermi_level_with_spin_orbit_per_eV_per_atom": 0.73, "dimensions_of_bonding": 3, "is_polar": false, "nearest_neighbours_Å": {"Hf–Ti": 2.97, "Ti–In": 3.0, "Hf–In": 3.06}, "neighbours": {"Hf1": "4 In at 3.06 Å, 4 Ti at 3.07 Å and 4 Hf at 3.10 Å [cuboctahedron]", "Hf2": "6 Ti (2 at 2.97, 2 at 2.98 and 2 at 3.09 Å), 4 In at 3.07 Å and 2 Hf at 3.10 Å [cuboctahedron]", "Ti1": "4 Hf at 2.98 Å, 4 In at 3.00 Å and 4 Ti at 3.07 Å [cuboctahedron]", "Ti2": "8 Hf (4 at 3.07 and 4 at 3.09 Å) and 4 In at 3.07 Å [cuboctahedron]", "Ti3": "4 Hf at 2.97 Å, 4 In at 3.01 Å and 4 Ti at 3.07 Å [cuboctahedron]", "In": "6 Ti (2 at 3.00, 2 at 3.01 and 2 at 3.07 Å) and 6 Hf (2 at 3.06 and 4 at 3.07 Å) [cuboctahedron]"}, "lowest_mixture_of_other_formulas": [{"formula": "Hf3In", "space_group": "I4/mmm", "share_of_atoms": 0.5, "formation_energy_eV_per_atom": -0.185, "structure_is_by_analogy": true}, {"formula": "Ti3In", "space_group": "I4/mmm", "share_of_atoms": 0.5, "formation_energy_eV_per_atom": -0.197, "structure_is_from": "the Materials Project"}], "energy_above_that_mixture_meV_per_atom": 18}, "notes_on_the_results": {"notes": ["Only some starts reach its moments, and DFT often gives such a metal moments that the real one lacks, so this one's may not be real."]}, "run_times": {"relaxation_and_ground_state": ["The learned potential PET-MAD, first guess at the structure, which DFT may not use (8 atoms): 10 s on 4 vCPUs (AMD EPYC).", "r²SCAN single point, 3 runs (8 atoms, spin-polarised): from 60 s (64 k-points) to 2.6 min (196 k-points, light settings) on 4 vCPUs (AMD EPYC), summing to 4.7 min.", "r²SCAN single point, 6 runs (16 atoms, spin-polarised, light settings): from 65 s to 3.1 min (both of those: 96 k-points) on 16 vCPUs (AMD EPYC), summing to 10 min.", "r²SCAN relaxation, 3 runs (8 atoms, 216 k-points): from 9 s (5 steps) to 24 s (spin-polarised, 5 steps) on 16 vCPUs (AMD EPYC), summing to 44 s.", "r²SCAN single point, 12 runs (8 atoms): from 8 s (192 k-points, light settings) to 22 s (512 k-points) on 4 vCPUs (AMD EPYC), summing to 2.6 min.", "r²SCAN single point, 6 runs (spin-polarised): from 17 s (8 atoms, 512 k-points) to 63 s (16 atoms, 112 k-points, light settings) on 16 vCPUs (AMD EPYC), summing to 3.3 min.", "r²SCAN single point with band energies (8 atoms, 512 k-points, bands at 250 k-points, spin-polarised): 33 s on 16 vCPUs (AMD EPYC).", "r²SCAN single point with density of states (8 atoms, 128 k-points, 1,024-point k-mesh for the density of states, spin-polarised): 16 s on 16 vCPUs (AMD EPYC).", "r²SCAN+SOC single point with density of states (8 atoms, 128 k-points, 1,024-point k-mesh for the density of states): 50 s on 16 vCPUs (AMD EPYC).", "Together these used 4.7 vCPU-hours."]}}